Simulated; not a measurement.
{"formula": "Sc4AuC2As", "space_group": "P-6m2", "property": "magnetic moments under pressure", "method": {"name": "r²SCAN, from cells of slightly less and more volume with the shape and atoms relaxed, at 0 K", "program": "dft", "known_error": "In our tests of r²SCAN on three strongly magnetic metals, the net moment's fall with pressure was within 12% of the measured one in two of them, but three times too small in YFe₂, and in 29 crystals whose d ln m/d ln V was 1 or more, another meta-GGA found no magnetic order in half, and typically differed by a factor of two in the rest."}, "notes": ["The values leave out spin–orbit coupling."], "caution": "Some of these results are doubtful; see the notes after them.", "values": {"log_moment_slope_with_log_volume": null, "hydrostatic_bulk_modulus_GPa": 111}, "structure": {"cell": {"a": 3.432, "c": 12.994}, "sites": [["Sc", "2g", 0, 0, 0.352], ["Sc", "2h", "1/3", "2/3", 0.1653], ["Au", "1a", 0, 0, 0], ["C", "2i", "2/3", "1/3", 0.252], ["As", "1d", "1/3", "2/3", 0.5]], "relaxed_in": "r²SCAN", "starting_structure": "a calculated one from the Open Quantum Materials Database"}, "ground_state": {"method": "r²SCAN", "program": "dft", "energy_above_hull_meV_per_atom": 83, "magnetic_order": "ferromagnetic", "kind_of_order_is_decided_in_this_method": false}, "notes_on_the_results": {"notes": ["With 2% less and more volume (steps of 0.02 in ln V), and the shape and atoms relaxed, in the same magnetic order, the pressure changes by +2.27 and −2.16 GPa, which is a bulk modulus of 111 GPa. Each 1% of volume changes a by 0.45% and c by 0.11%.", "The moments are too weak for a slope, at 0.040 μB per atom. From the squeezed cell to the stretched one, the integral of the spin density's size is 0.055, 0.040 and 0.030 μB per atom.", "Its elastic constants didn't settle whether the structure is mechanically stable, and these results are for it with its symmetry kept.", "The remaining notes are on the crystal's structure and ground state.", "DFT often gives a metal weak moments that the real one lacks, so this one's may not be real."]}, "run_times": {"this_property": ["r²SCAN relaxation in a fixed cell, 7 runs (8 atoms, 784 k-points, spin-polarised): from 24 s (4 steps) to 34 s (5 steps) on 16 vCPUs (AMD EPYC), summing to 3.2 min."]}}